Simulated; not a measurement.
{"fragment": "cyclo[CH(SiCl)CHCHCHCH]", "formula": "SiC5H5Cl", "face": "NbSi₂(10-12)", "about": "Part of a network of reactions for the thermal atomic layer deposition of NbSi2 on itself. The slab was cut from the crystal at rev-vdW-DF2's lattice (a = 4.810, c = 6.607 Å), and is 7.6 Å thick, with its lowest 52% of atoms held and Si outermost. In rev-vdW-DF2 it had the lowest surface energy, by only 1 to 3%, of 24 endings of 6 low-index faces that aren't polar, each in its smallest cell, at chemical potentials midway between those of the film's equilibria with its two neighbouring solids. In rev-vdW-DF2's tests of this slab with Cl, CO and an adatom, a finer k-mesh than the energies' moved an energy of adsorption by up to 0.006 eV (0.5%), a wider cell (where the site was the same) by 0.01 eV (1.0%), and more held layers by 0.03 eV (2.5%), where the percentages are of those energies' mean size.", "method": "Plane-wave PAW DFT. rev-vdW-DF2 made the structures and vibrations, from starts that learned potentials proposed, and r²SCAN+rVV10, optB88-vdW and RPBE are single points on those structures. optB88-vdW is close kin to rev-vdW-DF2, so their agreement shows little, and RPBE has no dispersion, so it binds large fragments too weakly. A star marks what is adsorbed. Each fragment is alone in its cell on a clean face, where a film that grows is crowded and rough. Energies are electronic, with no zero-point energy unless they say so. The slab is Nb27Si60, with its lowest 45 atoms held, in a cell of 1.53 nm² by 25 Å, with a dipole correction. Its k-mesh is 2×2 shifted for structures and 3×3 shifted for energies, which are extrapolated from a Gaussian smearing of 0.2 eV. Each energy had a search for lower electronic states. rev-vdW-DF2's also tested for a magnet, and the other methods have spin only where it found one. Free molecules and solids were relaxed in rev-vdW-DF2 too, in cells and meshes of their own, and each method has one cutoff for them and the slab. Atoms count as bonded within 1.22 times the sum of their covalent radii plus 0.1 Å, and hollows of different stacking aren't told apart. Wavenumbers are with the slab held still, so by the reduced mass the stretch of a bond to one of its atoms is too low, by up to about half where that atom is much the lighter.", "search": "The learned potential PET-MAD relaxed 112 starts, which were made by docking it at random sites. It then tried 96 changes to the lowest. Another learned potential relaxed 144 more starts. DFT relaxed 6 of the proposed structures. Its state came from none of those searches' starts, but from a second search or a saddle's descent.", "known_errors": ["Against 9 binding energies of H, O and small molecules on Ru, Rh and Ir, derived from measurements, the mean absolute error was 0.33 eV (29% of the mean size) in rev-vdW-DF2, 0.49 (43%) in r²SCAN+rVV10, 0.33 (29%) in optB88-vdW and 0.29 (25%) in RPBE. In rev-vdW-DF2, all of them were too strong. RPBE's error is mostly that of NH₃ and two alkanes, which it binds too weakly or not at all. In rev-vdW-DF2, 7 differences between them of over 0.2 eV (0.61 on average) were 25% off, and 100% had the right sign. So rev-vdW-DF2 missed our pass mark (0.2 eV and 25%, with differences under 50% off and 85% right in sign). Trends between faces are barely tested. No measured case had a halogen, a precursor or a large ligand, or was on Mo or a compound.", "A random 75 early fragments were searched again, about three times as hard and from another seed. In rev-vdW-DF2 that found a state over 0.1 eV lower (3% of a mean formation energy) in 6 of them, by at most 0.8 eV. The larger ones among them had had about 50 to 65 starts on PET-MAD, where later ones have 112."], "first_starts_that_became_something_else_on_PET-MAD": {"[Cl][Si]1[CH]2[CH][CH][CH][CH]21*": 11, "cyclo[CH(Si)CHCHCHCH]* + Cl*": 8, "[CH]1[CH][CH]2[Si][CH]2[CH]1* + Cl*": 2, "(Cp)* + SiCl*": 1}, "formation_energy_eV": {"reaction": "HCl(g) + SiH4(g) + 5 CH4(g) → cyclo[CH(SiCl)CHCHCHCH]* + 10 H2(g)", "rev-vdW-DF2": 3.7, "r²SCAN+rVV10": 4.48, "optB88-vdW": 3.82, "RPBE": 5.91, "range": "2.21 eV, 49% of their mean size (0.78 eV without RPBE)", "signs": "agree"}, "in_rev-vdW-DF2": {"bonded": "Si to 2 Nb and 3 Si; C to 1 Si (×2)", "bonds_to_the_slab_Å": {"Si2–Nb(s)": [2.62, 2.81], "Si2–Si(s)": [2.76, 2.88, 2.92], "C9–Si(s)": [2.04], "C11–Si(s)": [1.95]}, "own_bonds_Å": {"Cl1–Si2": 2.2, "Si2–C3": 1.96, "C3–C5": 1.49, "C5–C7": 1.36, "C7–C9": 1.48, "C3–C11": 1.55, "C9–C11": 1.55}, "bader_charge_e": -1.34, "bader_charges_e": {"Cl1": -0.73, "Si2": 0.9, "C3": -0.55, "C5": -0.05, "C7": -0.07, "C9": -0.46, "C11": -0.57}, "work_function_eV": {"clean": 4.98, "with_it": 4.71}, "d_band_centre_of_the_bonded_atoms_when_clean_eV": 0.6, "largest_move_of_a_slab_atom_Å": 0.22, "poses_and_their_eV_above_it_on_the_structures_mesh": [["Si to 2 Nb and 3 Si; C to 1 Si (×2)", 0.0], ["Si to 1 Nb and 2 Si; C to 1 Nb and 1 Si; C to 1 Nb (×2); C to 1 Si", 0.09], ["Si to 1 Nb and 3 Si; C to 1 Si (×2); C to 1 Nb (×2)", 0.13], ["Si to 1 Nb and 1 Si; C to 1 Si (×2)", 0.22], ["Si to 1 Nb and 2 Si; C to 1 Si (×2)", 0.46], ["Cl to 1 Nb; Si to 2 Nb and 1 Si; C to 1 Si (×2)", 0.56]], "structure_Å": "Cl1 0.00 0.00 2.10; Si2 -0.71 -1.56 0.72; C3 -1.82 -2.46 2.06; H4 -1.11 -2.71 2.87; C5 -2.95 -1.62 2.54; H6 -2.82 -0.71 3.12; C7 -4.15 -2.15 2.18; H8 -5.12 -1.72 2.44; C9 -4.00 -3.36 1.35; H10 -4.66 -4.20 1.61; C11 -2.49 -3.69 1.41; H12 -2.31 -4.60 2.01; Nb(s) -2.32 -1.55 -1.58; Nb(s) 0.69 -2.78 -1.13; Si(s) -1.55 0.87 -0.67; Si(s) -1.69 -3.90 -0.35; Si(s) 1.60 -0.34 -0.49; Si(s) -4.55 -2.80 -0.53"}, "run_times": ["a search for a fragment's poses with the learned potential PET-MAD (99 atoms): 1,264 s on 16 vCPUs (Intel Xeon).", "relaxations with a learned potential, and not DFT (99 atoms): 28 s on one shared H100.", "rev-vdW-DF2 relaxation of a slab, 7 runs (87 to 99 atoms): 33 to 306 s each on 16 vCPUs (AMD EPYC, Intel Xeon).", "rev-vdW-DF2 single point on a slab, with a search for lower electronic states, 4 runs (87 to 99 atoms): 16 to 483 s each on 16 vCPUs (AMD EPYC, Intel Xeon).", "r²SCAN+rVV10 single point on a slab, with a search for lower electronic states, 2 runs (87 to 99 atoms): 89 to 380 s each on 16 vCPUs (AMD EPYC, Intel Xeon).", "optB88-vdW single point on a slab, with a search for lower electronic states, 2 runs (87 to 99 atoms): 48 to 58 s each on 16 vCPUs (AMD EPYC).", "RPBE single point on a slab, with a search for lower electronic states, 2 runs (87 to 99 atoms): 24 to 60 s each on 16 vCPUs (AMD EPYC, Intel Xeon).", "rev-vdW-DF2 force constants of an adsorbate by finite differences in the DFT code, 2 runs (99 atoms): 913 to 1,720 s each on 16 vCPUs (Intel Xeon)."]}